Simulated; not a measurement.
{"formula": "BaSrMgTeO6", "space_group": "F-43m", "property": "orbital make-up of the electronic states", "method": {"name": "r²SCAN, with Löwdin's projections of the states", "program": "our DFT code", "known_error": "In our tests on 61 crystals, our DFT code and VASP agreed within 0.05 eV on a centre and 1 point on a share nine times in ten, but another choice of orbitals often changes a share by 10 to 60% of itself, and typically moves a centre by 0.1 eV, or by 0.3 for an early metal's d and 0.7 for a metal's p."}, "notes": ["Our DFT code projects the states on free atoms' orbitals, made orthogonal by Löwdin's method, and our own script averages over energy, so counts and shares are approximate.", "A shell's centre is the mean energy of the middle 80% of its filled states, over all its element's atoms, and its marks are the means around their 10% and 90% points. Its count includes its share of the bonds, so a formally empty shell has one too.", "What a shell has below the lowest energy that is counted, as in the 2s bands of N, O and F, is left out, so its count can be short.", "Energies are from the valence-band top, and states are counted down to −12 eV, or −17 for Ba 5p and Te 5s. A shell may have gaps between its marks, so its centre is a mean and needn't be a level. Weight in a distant band can pull a mark far out, and the centre too.", "The shares of the highest filled and the lowest empty state are means over any states that are degenerate with them. Those within 0.3 eV can differ, since a flatter band nearby can outweigh that state.", "The rest of the states lies in shells that aren't named, such as most elements' outer s, or in no orbital, as between the atoms. At the lowest empty state it is so large that the named shells are a poor description. Most metals' empty p shells aren't projected on, so their neighbours' counts and shares take in part of that weight.", "The empty d shells of Ba and Sr are projected on for the shares, and not for the counts.", "The d shells of Ba and Sr are wide enough to take in part of the neighbours' states, so their weight in the filled states can be too high.", "These states are calculated without spin–orbit coupling, which would split Ba 5p and Te 5p.", "The remaining notes are on the crystal's structure and ground state.", "The gap in r²SCAN is typically 20 to 30% too narrow, by our tests."], "values": {"filled_shells": {"Ba 5p": {"electrons_per_atom": 5.9, "centre_eV": -10.01, "lower_mark_eV": -10.2, "upper_mark_eV": -8.1}, "Te 5s": {"electrons_per_atom": 0.6, "centre_eV": -9.15, "lower_mark_eV": -9.9, "upper_mark_eV": -8.8}, "Te 5p": {"electrons_per_atom": 1.2, "centre_eV": -5.2, "lower_mark_eV": -5.9, "upper_mark_eV": -4.2}, "O 2p": {"electrons_per_atom": 5.3, "centre_eV": -2.05, "lower_mark_eV": -5.4, "upper_mark_eV": -0.5}}, "shares_within_0.3_eV_of_the_valence_band_top_percent": {"O 2p": 97, "Sr 4d": 1, "Ba 5d": 1, "the rest": 1}, "shares_within_0.3_eV_of_the_conduction_band_bottom_percent": {"O 2p": 31, "Te 5s": 30, "the rest": 39}, "shares_of_the_highest_filled_state_percent": {"O 2p": 99, "the rest": 1}, "shares_of_the_lowest_empty_state_percent": {"Te 5s": 30, "O 2p": 28, "the rest": 43}}, "structure": {"cell": {"a": 8.035}, "sites": [["Ba", "4a", 0, 0, 0], ["Sr", "4b", 0.5, 0.5, 0.5], ["Mg", "4c", 0.25, 0.25, 0.25], ["Te", "4d", 0.75, 0.75, 0.75], ["O", "24g", 0.5102, 0.25, 0.25]], "relaxed_in": "r²SCAN", "starting_structure": "a calculated one from the Materials Project"}, "ground_state": {"method": "r²SCAN", "program": "our DFT code", "energy_above_hull_meV_per_atom": 11, "magnetic_order": "none"}, "notes_on_the_results": {"notes": ["The highest energy at which Ba 5p holds most of the states is −9.80 eV, with no empty range between that and the next filled states."]}, "run_times": {"this_property": ["Our DFT code, r²SCAN single point with density of states, 2 runs (10 atoms, 6×6×6 k-mesh, 12×12×12 k-mesh for the density of states): 8 to 12 s each on 16 vCPUs (AMD EPYC).", "Of these, the runs added for the analysis of the shells (methods run: r²SCAN) used 3.2 vCPU-minutes.", "Of these, the runs added for the analysis of the band edges (methods run: r²SCAN) used 2.1 vCPU-minutes.", "A calculation may also rest on runs that weren't added for it."]}}